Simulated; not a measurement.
{"formula": "La2NiGa4Sn2", "space_group": "I4/mmm", "property": "orbital make-up of the electronic states", "method": {"name": "r²SCAN, with Löwdin's projections of the states", "program": "our DFT code", "known_error": "In our tests on 61 crystals, our DFT code and VASP agreed within 0.05 eV on a centre and 1 point on a share nine times in ten, but another choice of orbitals often changes a share by 10 to 60% of itself, and typically moves a centre by 0.1 eV, or by 0.3 for an early metal's d and 0.7 for a metal's p."}, "notes": ["Our DFT code projects the states on free atoms' orbitals, made orthogonal by Löwdin's method, and our own script averages over energy, so counts and shares are approximate.", "A shell's centre is the mean energy of the middle 80% of its filled states, over all its element's atoms, and its marks are the means around their 10% and 90% points. Its count includes its share of the bonds, so a formally empty shell has one too.", "Energies are from the Fermi level, and states are counted down to −12 eV, or −17 for La 5d, Ga 4s, Ga 4p, Sn 5s and Sn 5p. A shell may have gaps between its marks, so its centre is a mean and needn't be a level. Weight in a distant band can pull a mark far out, and the centre too.", "Densities of states are of both spins, and are converged to about 5%, except beside narrow peaks and in dips. Those at the Fermi level are averaged over about 0.1 eV, so beside a steep edge they take in its tail.", "The rest of the states lies in shells that aren't named, such as most elements' outer s, or in no orbital, as between the atoms. Most metals' empty p shells aren't projected on, so their neighbours' counts and shares take in part of that weight.", "The d shell of La is wide enough to take in part of the neighbours' states, so its weight in the filled states and at the Fermi level can be too high.", "The f shell of La is empty in the free atom, so its count is mixed in from other states, and its weight in the filled states and at the Fermi level depends much on the projection.", "These states are calculated without spin–orbit coupling, which would split Sn 5p.", "The remaining notes are on the crystal's structure and ground state.", "r²SCAN puts grey tin, the reference for Sn, about 0.1 eV per atom too far below white tin, the metal (against the real difference in Mehl et al., arXiv:2010.07168). So a metal's formation energy can be about 0.1 eV too high for each Sn atom, as our fit to measured intermetallics also finds, with a wide scatter. That changes its energy above the hull only where elemental Sn is a competing phase."], "structure": {"cell": {"a": 6.523, "c": 9.164}, "sites": [["La", "4d", 0, 0.5, 0.25], ["Ni", "2a", 0, 0, 0], ["Ga", "8h", 0.2715, 0.2715, 0], ["Sn", "4e", 0, 0, 0.2813]], "relaxed_in": "r²SCAN", "starting_structure": "a calculated one from the Alexandria database"}, "values": {"filled_shells": {"La 5d": {"electrons_per_atom": 2.4, "centre_eV": -2.77, "lower_mark_eV": -7.0, "upper_mark_eV": -0.5}, "La 4f": {"electrons_per_atom": 0.2, "centre_eV": -1.42, "lower_mark_eV": -4.8, "upper_mark_eV": -0.1}, "Ni 3d": {"electrons_per_atom": 8.9, "centre_eV": -2.16, "lower_mark_eV": -3.1, "upper_mark_eV": -1.0}, "Ga 4s": {"electrons_per_atom": 1.2, "centre_eV": -6.05, "lower_mark_eV": -9.0, "upper_mark_eV": -2.3}, "Ga 4p": {"electrons_per_atom": 1.9, "centre_eV": -3.08, "lower_mark_eV": -7.9, "upper_mark_eV": -0.8}, "Sn 5s": {"electrons_per_atom": 1.3, "centre_eV": -7.58, "lower_mark_eV": -10.0, "upper_mark_eV": -3.8}, "Sn 5p": {"electrons_per_atom": 2.5, "centre_eV": -3.21, "lower_mark_eV": -7.1, "upper_mark_eV": -1.0}}, "states_at_the_fermi_level_per_eV_per_atom": 0.42, "mean_states_per_eV_per_atom_in_ranges_from_the_fermi_level": {"−1.5 to 0 eV": 0.49, "−0.3 to 0 eV": 0.46, "0 to 0.3 eV": 0.46, "0 to 1.5 eV": 0.57}, "shares_at_the_fermi_level_percent": {"La 5d": 23, "Ga 4p": 22, "Ni 3d": 17, "Sn 5p": 14, "Ga 4s": 10, "La 4f": 8, "Sn 5s": 3, "the rest": 4}, "states_at_the_fermi_level_per_eV_per_atom_of_its_element": {"La 5d": 0.43, "La 4f": 0.14, "Ni 3d": 0.63, "Ga 4s": 0.094, "Ga 4p": 0.21, "Sn 5s": 0.064, "Sn 5p": 0.27}}, "ground_state": {"method": "r²SCAN", "program": "our DFT code", "energy_above_hull_meV_per_atom": 131, "magnetic_order": "none"}, "notes_on_the_results": {"notes": ["Within 1.5 eV of the Fermi level the density of states, per eV and atom and averaged over about 0.1 eV, is highest (0.96) at the lower end of that range. Within 1.5 eV of the Fermi level it is lowest (0.31) at −0.40 eV."]}, "run_times": {"this_property": ["Our DFT code, r²SCAN single point with density of states (9 atoms, 8×8×8 k-mesh, 14×14×14 k-mesh for the density of states): 35 s on 16 vCPUs (Intel Xeon)."]}}